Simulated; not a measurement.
{"formula": "Ba3CaPb2", "space_group": "Ibam", "property": "relaxed structure and formation energy", "method": {"name": "r²SCAN", "program": "our DFT code", "known_error": "On alloys and other crystals with few anions or none in our tests, it missed measured formation enthalpies by 0.05 eV per atom and volumes by 1.5% on average. Its competing phases and elements may have used any of our builds. Put on one zero, their energies agreed within 0.13 meV per atom in nine of ten, but about one magnetic run in fifty ended in another state."}, "notes": ["A learned potential took the relaxation's first steps, and DFT finished it. No distortion of lower symmetry was looked for, except any that an order of spins or orbitals brings, so the crystal may be unstable against one.", "The hull is built from a list of measured and predicted phases of these elements, in the same method. Most of those were relaxed by a learned potential and then loosely by DFT, which in a few left the potential's cell as it was.", "Without spin–orbit coupling, which lowers free atoms of Tl, Pb, Bi and Po, the cohesive energy is too high.", "A label such as Ba1 counts that element's sites, in the structure's order.", "The formation energy is relative to bcc Ba, fcc Ca and fcc Pb.", "Our list of phases has no other structure of this formula, so none was compared.", "Without spin–orbit coupling, the gap in r²SCAN of a compound of Pb, Bi or Po can be far wider than the real one, as it is in PbTe and Bi₂Te₃.", "With spin–orbit coupling a gap in r²SCAN is usually too narrow, so it needn't be nearer the real one than the gap without."], "caution": "Some of these results are doubtful; see the notes after them.", "structure": {"cell": {"a": 8.034, "b": 17.207, "c": 7.632}, "sites": [["Ba", "4a", 0, 0, 0.25], ["Ba", "8j", 0.2113, 0.3164, 0], ["Ca", "4b", 0.5, 0, 0.25], ["Pb", "8j", 0.2268, 0.6164, 0]], "relaxed_in": "r²SCAN", "before_relaxation": {"source": "a calculated one from the Alexandria database", "space_group": "Ibam", "cell": {"a": 7.997, "b": 17.443, "c": 7.651}, "sites": [["Ba", "4a", 0, 0, 0.25], ["Ba", "8j", 0.2154, 0.3172, 0], ["Ca", "4b", 0.5, 0, 0.25], ["Pb", "8j", 0.2283, 0.6181, 0]]}}, "values": {"formation_energy_eV_per_atom": -0.708, "energy_above_hull_meV_per_atom": 56, "cohesive_energy_eV_per_atom": 3.01, "band_gap_eV": 0.3, "gap_is_direct": true, "least_direct_gap_eV": 0.3, "density_g_per_cm3": 5.45, "volume_Å3_per_atom": 43.96, "magnetic_order": "none", "formation_energy_with_spin_orbit_eV_per_atom": -0.728, "band_gap_with_spin_orbit_eV": 0.0, "states_at_fermi_level_with_spin_orbit_per_eV_per_atom": null, "dimensions_of_bonding": 3, "is_polar": false, "nearest_neighbours_Å": {"Ca–Pb": 3.31, "Ba–Pb": 3.48}, "neighbours": {"Ba1": "4 Pb at 3.53 Å, 6 Ba (2 at 3.82 and 4 at 4.36 Å) and 2 Ca at 4.02 Å", "Ba2": "4 Pb (1 at 3.48, 1 at 3.70 and 2 at 3.99 Å), 2 Ca at 4.06 Å and 6 Ba (2 at 4.36, 2 at 4.49 and 2 at 4.62 Å) [1 more Pb at 4.66 Å]", "Ca": "4 Pb at 3.31 Å, 2 Ca at 3.82 Å and 6 Ba (2 at 4.02 and 4 at 4.06 Å)", "Pb": "2 Ca at 3.31 Å and 6 Ba at 3.48 to 3.99 Å [1 more Ba at 4.66 Å]"}, "lowest_mixture_of_other_formulas": [{"formula": "Ba2Pb", "space_group": "Pnma", "share_of_atoms": 0.5, "formation_energy_eV_per_atom": -0.745, "structure_is_from": "the Materials Project"}, {"formula": "BaCaPb", "space_group": "Pnma", "share_of_atoms": 0.5, "formation_energy_eV_per_atom": -0.784, "structure_is_from": "the Materials Project"}], "energy_above_that_mixture_meV_per_atom": 56}, "notes_on_the_results": {"notes": ["The values with spin–orbit coupling rest on a further run, with no atom moved. All the others leave it out. In our tests on six compounds, our DFT code and VASP differed by 0.01 eV per atom on average in the coupling's effect on the formation energy. Its states at the Fermi level have no value with spin–orbit coupling, since the mesh of k-points doesn't resolve so few.", "With a gap as narrow as this crystal's, r²SCAN can put the wrong valley lowest, as it does in Ge.", "No moments survive from a start with parallel spins.", "The band gap is direct, at Γ.", "With spin–orbit coupling any gap is at most 0.05 eV."]}, "run_times": {"relaxation_and_ground_state": ["The learned potential PET-MAD, first guess at the structure, which DFT may not use (12 atoms): 12 s on 4 vCPUs (AMD EPYC).", "Our DFT code, r²SCAN single point, 4 runs (12 atoms): from 15 s (32 k-points, light settings) to 31 s (32 k-points, spin-polarised, light settings) on 4 vCPUs (Intel Xeon), summing to 91 s.", "Our DFT code, r²SCAN relaxation, 2 runs (12 atoms): 6 s (75 k-points, 2 steps) and 16 s (32 k-points, 6 steps) on 16 vCPUs (Intel Xeon).", "Our DFT code, r²SCAN single point with band energies (12 atoms, 48 k-points, bands at 62 k-points): 24 s on 16 vCPUs (Intel Xeon).", "Our DFT code, r²SCAN single point with band energies (12 atoms, 48 k-points, bands at 4 k-points): 22 s on 4 vCPUs (Intel Xeon).", "Our DFT code, r²SCAN+SOC single point with band energies (12 atoms, 32 k-points, bands at 10 k-points): 22 s on 16 vCPUs (Intel Xeon).", "Our DFT code, r²SCAN+SOC single point with density of states (12 atoms, 32 k-points, 256-point k-mesh for the density of states): 2.8 min on 16 vCPUs (Intel Xeon).", "Together these used 70 vCPU-minutes."]}}